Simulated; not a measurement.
{"formula": "GdRuGa3", "space_group": "Pm-3m", "property": "electric field gradients and quadrupole couplings", "method": {"name": "r²SCAN", "program": "dft", "known_error": "In our tests on 74 crystals, none a known magnet or with a U, 83 quadrupole couplings lay typically 10% from the measured ones, but small ones can be far off, and in four salts with nearly degenerate d orbitals Fe's Mössbauer splittings were mostly 1.6 to 3 times too large."}, "notes": ["Spin–orbit coupling is left out, which can move the gradients at and beside Gd. In our tests it moved some heavy elements' by next to nothing, and Bi's in Bi₂Se₃ by over half.", "The gradients are those of the magnetic state, whose order, uneven filling of the orbitals or slight distortion can give a site a gradient or an asymmetry that the structure's symmetry forbids. An NQR line leaves out the hyperfine field of that order, which would split it.", "The remaining notes are on the crystal's structure and ground state.", "A non-collinear magnetic order, of which none was calculated, may be lower.", "r²SCAN can choose the wrong magnetic order in a metal."], "caution": "Some of these results are doubtful; see the notes after them.", "values": {"sites": null}, "structure": {"cell": {"a": 6.415}, "sites": [["Gd", "3c", 0, 0.5, 0.5], ["Ru", "3d", 0.5, 0, 0], ["Ga", "1b", 0.5, 0.5, 0.5], ["Ga", "8g", 0.2076, 0.2076, 0.2076]], "relaxed_in": "r²SCAN", "starting_structure": "a calculated one from the Materials Project"}, "ground_state": {"method": "r²SCAN", "program": "dft", "energy_above_hull_meV_per_atom": 17, "magnetic_order": "ferrimagnetic", "kind_of_order_is_decided_in_this_method": false}, "notes_on_the_results": {"notes": ["The gradients are for atoms at rest. Vzz is the tensor's principal value of largest size, in 10²¹ V/m², and η its asymmetry. C_Q is the size of eQVzz/h, for ⁶⁹Ga, which has spin 3/2 and Q = +171 mb (Stone, IAEA, INDC(NDS)-0833, 2021). A site's number counts its element's sites in the structure's order. None is given as a value, since a gradient at Ga didn't settle.", "The gradient at Ga1 didn't settle, since its Vzz of about +0.22 changes by 0.09 on a coarser mesh of k-points.", "At Ga2, Vzz = +10.7 along ⟨111⟩ and η = 0.01, so ⁶⁹Ga has C_Q = 44.2 MHz and its NQR line at 22.1 MHz.", "By Löwdin's projections, Ga2's p orbital along the axis of Vzz holds 0.60 electrons, and the two across it 0.77 each on average. These counts move charge from anions to cations, so they compare only between sites with like neighbours, and to about 0.03 electron. In our tests an imbalance of under 0.2 electron followed the gradient poorly.", "Vzz at other sites: Gd +17.1, Ru +2.74.", "The structure's symmetry would allow no gradient at Ga1, but the magnetic order, or a distortion too slight to be shown, breaks that symmetry.", "At another element's site that isn't called unsure, a coarser mesh of k-points may change the gradient by up to a quarter, or by 0.04 × 10²¹ V/m² where it is small.", "The remaining notes are on the crystal's structure and ground state.", "The magnetic order is undecided, since the lowest states are too close to rank with confidence."]}, "run_times": {"this_property": ["r²SCAN single point with electric field gradients, 2 runs (15 atoms, spin-polarised): 77 s (320 k-points) and 85 s (686 k-points) on 16 vCPUs (AMD EPYC).", "r²SCAN single point (15 atoms, 500 k-points, spin-polarised): 91 s on 16 vCPUs (AMD EPYC).", "Together these used 67 vCPU-minutes."]}}